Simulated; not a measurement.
{"formula": "CsAgMnTe2", "space_group": "Cmme", "property": "relaxed structure and formation energy", "method": {"name": "r²SCAN+rVV10", "program": "dft"}, "notes": ["A learned potential took the relaxation's first steps, and DFT finished it. No distortion of lower symmetry was looked for, except any that an order of spins or orbitals brings, so the crystal may be unstable against one.", "The values with spin–orbit coupling rest on a further run, with no atom moved and the spins started along c. All the others leave it out.", "The hull is built from a list of measured and predicted phases of these elements, in the same method. Most of those were relaxed by a learned potential and then loosely by DFT, which in a few left the potential's cell as it was.", "In our tests the cohesive energies of 22 transition metals missed by 0.4 eV per atom on average, and a compound carries its elements' errors in proportion.", "The formation energy is relative to bcc Cs, fcc Ag, antiferromagnetic δ-Mn (lower in r²SCAN+rVV10 than its usual form) and trigonal Te.", "Its gap is called direct or indirect in the zone of the magnetic cell, which is twice as large as the crystal's primitive cell and folds its bands.", "Without a U, the gap in r²SCAN+rVV10 of a compound with moments on an open d shell can be several times too narrow.", "r²SCAN+rVV10 can choose the wrong magnetic order, or give one to a crystal that really has none."], "structure": {"cell": {"a": 6.377, "b": 15.458, "c": 6.828}, "sites": [["Cs", "4g", 0, 0.25, 0.2238], ["Ag", "4c", 0, 0, 0], ["Mn", "4b", 0.25, 0, 0.5], ["Te", "8m", 0, 0.111, 0.7074]], "relaxed_in": "r²SCAN+rVV10", "before_relaxation": {"source": "a calculated one from the Alexandria database", "space_group": "Cmme", "cell": {"a": 6.661, "b": 15.584, "c": 6.998}, "sites": [["Cs", "4g", 0, 0.25, 0.2332], ["Ag", "4c", 0, 0, 0], ["Mn", "4b", 0.25, 0, 0.5], ["Te", "8m", 0, 0.1085, 0.7062]]}}, "values": {"formation_energy_eV_per_atom": -0.731, "energy_above_hull_meV_per_atom": 62, "cohesive_energy_eV_per_atom": 3.21, "band_gap_eV": 1.96, "gap_is_direct": false, "least_direct_gap_eV": 2.05, "density_g_per_cm3": 5.44, "volume_Å3_per_atom": 33.65, "magnetic_order": "antiferromagnetic", "kind_of_order_is_decided_in_this_method": true, "net_moment_μB_per_formula_unit": 0.0, "formation_energy_with_spin_orbit_eV_per_atom": -0.724, "band_gap_with_spin_orbit_eV": 1.93, "dimensions_of_bonding": 3, "is_polar": false, "nearest_neighbours_Å": {"Ag–Te": 2.63, "Mn–Te": 2.74, "Cs–Te": 3.87}, "neighbours": {"Cs": "8 Te (4 at 3.87, 2 at 3.94 and 2 at 4.13 Å) [CsTe₈ cube]", "Ag": "2 Te at 2.63 Å (180° apart) and 2 Ag at 3.19 Å", "Mn": "4 Te at 2.74 Å and 2 Mn at 3.19 Å [MnTe₄ tetrahedron, angles 102 to 118°]", "Te": "1 Ag at 2.63 Å, 2 Mn at 2.74 Å and 4 Cs (2 at 3.87, 1 at 3.94 and 1 at 4.13 Å)"}, "shortest_distances_of_other_pairs_Å": {"Ag–Mn": 3.77}, "lowest_mixture_of_other_formulas": [{"formula": "Cs2Mn3Te4", "space_group": "Ibam", "share_of_atoms": 0.6, "formation_energy_eV_per_atom": -0.953, "structure_is_from": "the Materials Project"}, {"formula": "CsAg3Te2", "space_group": "C2/m", "share_of_atoms": 0.4, "formation_energy_eV_per_atom": -0.478, "structure_is_from": "the Materials Project"}], "energy_above_that_mixture_meV_per_atom": 32}, "notes_on_the_results": {"notes": ["Through its 4 Te, Mn shares edges with 2 Mn. That count leaves out Cs and Ag.", "The crystal lies 62 meV per atom above another structure of this formula, one from our own calculations in space group Imma. That structure has a formation energy of −0.793 eV per atom and 31.8 Å³ per atom, and is listed with 20 atoms in its primitive cell. On its own mesh of k-points, that structure's gap is 2.0 eV in r²SCAN+rVV10 (a full calculation may find another magnetic order, and a gap that differs by about 1 eV)."], "on_the_method": {"known_error": "On compounds with a large volume per atom in our tests, it missed measured formation enthalpies by 0.06 eV per atom and volumes by 1.7% on average. Its competing phases and elements may have used any of our builds. Put on one zero, their energies agreed within 0.13 meV per atom in nine of ten, but about one magnetic run in fifty ended in another state."}}, "run_times": {"relaxation_and_ground_state": ["The learned potential PET-OMat, first guess at the structure, which DFT may not use (10 atoms): 9 s on 4 vCPUs (AMD EPYC).", "r²SCAN+rVV10 single point, 12 runs (spin-polarised): from 13 s (10 atoms, 3×3×3 k-mesh, light settings) to 48 s (20 atoms, 12 k-points, light settings) on 4 vCPUs (Intel Xeon), summing to 5.8 min.", "r²SCAN+rVV10 single point, 4 runs (spin-polarised): from 20 s (20 atoms, 18 k-points, light settings) to 35 s (20 atoms, 72 k-points) on 16 vCPUs (Intel Xeon), summing to 1.8 min.", "r²SCAN+rVV10 relaxation, 2 runs (spin-polarised): 12 s (20 atoms, 16 k-points, 5 steps) and 19 s (10 atoms, 36 k-points, 6 steps) on 16 vCPUs.", "r²SCAN+rVV10 single point with band energies, 3 runs (20 atoms, spin-polarised): from 21 s (72 k-points, bands at 32 k-points) to 34 s (72 k-points, bands at 11 k-points) on 16 vCPUs, summing to 85 s.", "r²SCAN+rVV10+SOC single point with band energies (20 atoms, 12 k-points, bands at 9 k-points): 60 s on 16 vCPUs (Intel Xeon).", "Together these used 1.7 vCPU-hours."]}}